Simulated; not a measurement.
{"formula": "C28H40NiO2P2", "space_group": "P-1", "property": "orbital make-up of the electronic states", "method": {"name": "r²SCAN+rVV10, with Löwdin's projections of the states", "program": "our DFT code", "known_error": "In our tests on 61 crystals, our DFT code and VASP agreed within 0.05 eV on a centre and 1 point on a share nine times in ten, but another choice of orbitals often changes a share by 10 to 60% of itself, and typically moves a centre by 0.1 eV, or by 0.3 for an early metal's d and 0.7 for a metal's p."}, "notes": ["Our DFT code projects the states on free atoms' orbitals, made orthogonal by Löwdin's method, and our own script averages over energy, so counts and shares are approximate.", "A shell's centre is the mean energy of the middle 80% of its filled states, over all its element's atoms, and its marks are the means around their 10% and 90% points. Its count includes its share of the bonds, so a formally empty shell has one too.", "What a shell has below the lowest energy that is counted, as in the 2s bands of N, O and F, is left out, so its count can be short.", "Energies are from the valence-band top, and states are counted down to −12 eV. A shell may have gaps between its marks, so its centre is a mean and needn't be a level. Weight in a distant band can pull a mark far out, and the centre too.", "The shares of the highest filled and the lowest empty state are means over any states that are degenerate with them. Those within 0.3 eV can differ, since a flatter band nearby can outweigh that state.", "The rest of the states lies in shells that aren't named, such as most elements' outer s, or in no orbital, as between the atoms. Most metals' empty p shells aren't projected on, so their neighbours' counts and shares take in part of that weight.", "The remaining notes are on the crystal's structure and ground state.", "In a crystal of molecules, the gap in r²SCAN+rVV10 was typically 35 to 45% narrower than by G₀W₀ in our tests."], "values": {"filled_shells": {"Ni 3d": {"electrons_per_atom": 8.7, "centre_eV": -1.06, "lower_mark_eV": -3.8, "upper_mark_eV": 0.0}, "H 1s": {"electrons_per_atom": 0.7, "centre_eV": -5.96, "lower_mark_eV": -9.9, "upper_mark_eV": -3.8}, "C 2p": {"electrons_per_atom": 3.0, "centre_eV": -5.5, "lower_mark_eV": -9.2, "upper_mark_eV": -2.3}, "P 3p": {"electrons_per_atom": 2.7, "centre_eV": -4.15, "lower_mark_eV": -8.9, "upper_mark_eV": -1.4}, "O 2p": {"electrons_per_atom": 4.7, "centre_eV": -4.5, "lower_mark_eV": -8.3, "upper_mark_eV": -1.3}}, "shares_within_0.3_eV_of_the_valence_band_top_percent": {"Ni 3d": 74, "C 2p": 10, "O 2p": 9, "P 3p": 1, "the rest": 6}, "shares_within_0.3_eV_of_the_conduction_band_bottom_percent": {"C 2p": 45, "Ni 3d": 22, "P 3p": 11, "O 2p": 8, "H 1s": 3, "the rest": 11}, "shares_of_the_highest_filled_state_percent": {"Ni 3d": 62, "C 2p": 19, "O 2p": 17, "the rest": 1}, "shares_of_the_lowest_empty_state_percent": {"Ni 3d": 41, "C 2p": 17, "P 3p": 16, "O 2p": 12, "H 1s": 4, "the rest": 10}}, "structure": {"cell": {"a": 8.273, "b": 9.81, "c": 10.021, "alpha": 62.69, "beta": 66.18, "gamma": 81.35}, "sites": [["Ni", "1a", 0, 0, 0], ["H", "2i", 0.0138, 0.2806, 0.3227], ["H", "2i", 0.0095, 0.9908, 0.6327], ["H", "2i", 0.0989, 0.5759, 1.0125], ["H", "2i", 0.0941, 0.6804, 0.4091], ["H", "2i", 0.1895, 0.6817, 0.7046], ["H", "2i", 0.1852, 0.8118, 0.5128], ["H", "2i", 0.2449, 0.3309, 0.0317], ["H", "2i", 0.2529, 0.0829, 0.6535], ["H", "2i", 0.2452, 0.4993, 0.5876], ["H", "2i", 0.2711, 0.1084, 0.2725], ["H", "2i", 0.2945, 0.3056, 0.7797], ["H", "2i", 0.3438, 1.0161, 0.5021], ["H", "2i", 0.3507, 0.9025, 0.6967], ["H", "2i", 0.3234, -0.0113, 0.1722], ["H", "2i", 0.3529, 0.4959, 0.0667], ["H", "2i", 0.3666, 0.1177, 0.8656], ["H", "2i", 0.4562, 0.319, 0.5022], ["H", "2i", 0.474, 0.1382, 0.1059], ["H", "2i", 0.4906, 0.2775, 0.8185], ["H", "2i", 0.5084, 0.3171, 0.2407], ["C", "2i", 0.0816, 0.686, 0.0162], ["C", "2i", 0.0924, 0.9043, 0.6885], ["C", "2i", 0.1132, 0.7715, 0.6439], ["C", "2i", 0.1265, 0.7129, 0.12], ["C", "2i", 0.1846, 0.6, 0.3741], ["C", "2i", 0.2127, 0.5993, 0.2273], ["C", "2i", 0.2507, 0.217, 0.0348], ["C", "2i", 0.2704, 0.9814, 0.6318], ["C", "2i", 0.2699, 0.4983, 0.4732], ["C", "2i", 0.3281, 0.4949, 0.1819], ["C", "2i", 0.3335, 0.1063, 0.1544], ["C", "2i", 0.3573, 0.2309, 0.8639], ["C", "2i", 0.3871, 0.3963, 0.426], ["C", "2i", 0.4158, 0.3948, 0.2798], ["P", "2i", 0.0222, 0.1566, 0.0916], ["O", "2i", 0.0967, 0.8425, 0.1331]], "relaxed_in": "r²SCAN+rVV10", "starting_structure": "a measured one from the Crystallography Open Database"}, "ground_state": {"method": "r²SCAN+rVV10", "program": "our DFT code", "energy_above_hull_meV_per_atom": 136, "magnetic_order": "none"}, "notes_on_the_results": {"notes": ["The remaining notes are on the crystal's structure and ground state.", "Its volume ends 6% smaller than in the measured structure from which it began. The calculation leaves out thermal and zero-point expansion."]}, "run_times": {"this_property": ["Our DFT code, r²SCAN+rVV10 single point with density of states (73 atoms, 36 k-points, 392-point k-mesh for the density of states): 2.0 min on 16 vCPUs (AMD EPYC)."]}}